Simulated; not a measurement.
{"formula": "ScAu2", "space_group": "I4/mmm", "property": "relaxed structure and ground state", "method": {"name": "SCAN", "program": "VASP 6.6.1", "in_general": "The crystal is relaxed with density functional theory in VASP, a plane-wave PAW code, using SCAN, a meta-GGA functional, with spin. DFT starts from a learned potential's guess (PET-MAD or PET-OMat) where that lies near the starting structure, and from the starting structure too where the guess goes far. A few collinear magnetic orders are tried wherever a moment survives, and the relaxation keeps the starting symmetry unless such an order lowers it. All this is at 0 K, for perfectly ordered crystals, without zero-point energy, spin–orbit coupling, a Hubbard U or long-range dispersion forces. VASP gives the energies, forces and stresses, and our own optimiser moves the atoms and the cell, with the stress corrected for the finite cutoff."}, "structure": {"cell": {"a": 3.516, "c": 8.68}, "sites": [["Sc", "2a", 0, 0, 0], ["Au", "4e", 0, 0, 0.3368]], "relaxed_in": "SCAN", "starting_structure": "a calculated one from the Materials Project", "before_relaxation": {"space_group": "I4/mmm", "cell": {"a": 3.544, "c": 8.777}, "sites": [["Sc", "2a", 0, 0, 0], ["Au", "4e", 0, 0, 0.3369]]}}, "values": {"volume_Å3_per_atom": 17.89, "density_g_per_cm3": 13.58, "formation_energy_eV_per_atom": -1.036, "band_gap_eV": 0.0, "magnetic_order": "none"}, "notes_on_the_results": {"notes": ["Relaxed ScAu₂: space group I4/mmm, 3 atoms in the primitive cell, 17.89 Å³ per atom, 13.58 g/cm³", "Neighbours: Sc has 10 Au (8 at 2.86 and 2 at 2.92 Å) and 4 Sc at 3.52 Å. Au has 5 Au (1 at 2.83 and 4 at 2.91 Å) and 5 Sc (4 at 2.86 and 1 at 2.92 Å).", "Formation energy: −1.036 eV per atom, from hcp Sc (space group P6_3/mmc, ferromagnetic in SCAN, unlike the real metal) and fcc Au (space group Fm-3m).", "Magnetism: no moments. No lower state came from starting with parallel spins.", "Band gap (SCAN): none, so it is a metal. The density of states at the Fermi level, averaged over about 0.1 eV, is 0.33 per eV per atom."]}, "run_times": {"this_calculation": ["VASP, SCAN single point, 3 runs (3 atoms, light settings): from 43 s (512 k-points) to 92 s (512 k-points, spin-polarised) on 4 vCPUs (AMD EPYC), summing to 3.1 min.", "The learned potential PET-OMat, finite-difference Hessian to precondition DFT's relaxation, 2 runs (3 atoms): 8 to 9 s each on 4 vCPUs (Intel Xeon).", "VASP, SCAN relaxation (3 atoms, 400 k-points, 3 steps): 2.4 min on 4 vCPUs (AMD EPYC).", "VASP, SCAN relaxation (3 atoms, 2,025 k-points, 4 steps): 2.7 min on 16 vCPUs (Intel Xeon).", "VASP, SCAN single point with band energies (3 atoms, 864 k-points, bands at 184 k-points): 2.8 min on 4 vCPUs (AMD EPYC).", "Together these used 77 vCPU-minutes."]}}